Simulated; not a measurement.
{"material": "amorphous SiO₂/largely crystalline HfO₂ with an oxide layer of 50% Li and 50% P", "family": "dipole layers between amorphous silica and largely crystalline hafnia", "design": {"dopant": "Li", "codopant": "P", "share": 50}, "added_cations_1e14_per_cm2": {"Li": 3.63, "P": 3.63}, "method": "Learned potentials made this structure. NEP89 quenched the two films, and PET-MAD relaxed them, and then, with every mass set to 25 u, melted the middle of the stack at 5000 K, held it at 3200 K for 4.5 ps, cooled it to 1400 K in 9 ps and then to 100 K, and relaxed it. r²SCAN at 500 eV (PAW, Γ point, dipole correction) then relaxed it for up to 12 steps, towards 0.12 eV/Å. Atoms tagged 0 stayed where the potentials put them, and those tagged 2 moved as one body. The undoped stacks' and crystalline oxides' values were calculated beforehand in the DFT code, with the same PAW files. A threshold shift is the vacuum step of a blank, which is the same stack with a layer of HfO₂, less this stack's. In trials with P alone, no chain of bonds joined the silica to the hafnia in 3 of 16 cells. The shift of such a cell is that of two separate faces with the oxide between them, and not of a bonded gate stack.", "check_against_measurements": "This method missed its check: for six elements, differences between mean shifts were 0.32 V off, where 0.25 was allowed and predicting no change gives 0.44. That supports a large change's direction, and not its size. The other quantities are unchecked. No measured shift was compared for Li. No measured shift was compared for P.", "limits": "There is no silicon channel, gate metal or fixed charge, and the layer was put at the interface by hand. The potentials have no explicit long-range electrostatics. PET-MAD's energies favour large dipoles more than r²SCAN's do, so it probably exaggerates differences between layers. The slab's free faces can set its gap. The melt's height is fixed by an assumed volume for each oxide, which the added thickness mostly repeats.", "note": "This is one small glass. Its step scatters from glass to glass by 0.6 to 1.2 V, depending on the layer, so only the mean of many is a prediction. A state's shares are as the DFT code divides it among the atoms, and another division would give other shares.", "zero_of_the_shifts": "The blank only adds HfO₂ to HfO₂, which should shift nothing, yet its vacuum step lies 0.26 ± 0.05 V from that of the stack with no layer, for an unknown cause. So the zero of these shifts is unsure by about that much, and those from the blank were mostly more negative than the measured ones.", "threshold_shift_of_all_cells_V": {"mean": -0.717, "standard_error": 0.1, "cells": 127, "mean_from_the_stack_with_no_layer": -0.445}, "r2SCAN": {"vacuum_step_hafnia_less_silica_eV": -0.171, "slab_gap_eV": 3.717, "highest_filled_state_shares": {"O": 0.95, "Si": 0.0, "Hf": 0.04, "Li": 0.0, "P": 0.0}, "lowest_empty_state_shares": {"O": 0.45, "Si": 0.0, "Hf": 0.55, "Li": 0.0, "P": 0.0}, "threshold_shift_V": -1.354, "largest_force_left_eV_per_angstrom": 0.086, "dopants": {"Li": {"effective_coordination_number": 2.6, "oxygen_bond_angstrom": 1.913, "share_of_its_oxygens_on_Si": 0.3, "share_of_its_oxygens_on_Hf": 0.4}, "P": {"effective_coordination_number": 3.94, "oxygen_bond_angstrom": 1.542, "share_of_its_oxygens_on_Si": 0.0, "share_of_its_oxygens_on_Hf": 0.81}}, "Si_O_Si_bridges": 46, "oxygens_on_one_Si": 3, "O_O_bonds": 0}, "structure_from_the_learned_potentials": {"cell_angstrom": [10.5, 10.5, 29.0], "elements": "O Si Si O O O Si O O O O Si O Si Si O Si Si O O O Si Si O O O O O O O O O Si O O O Si Si O O O Si O O O O Si O Si O Si O O O O Si O O Si Si O O Si Si O O Si O Si O O O Hf O O Hf O O Hf O O O Hf Hf Hf O O Hf O O Hf O O Hf O O O Hf O O O O O O Hf Hf O O O O O O O O O O O Hf Hf O O O O O O Hf Hf O O Hf O O Hf Hf Hf O O O O Hf O Hf Hf Hf Li Li O P O P P O Li P O O O O O Li O O O O", "tags": "11011110011110101111101110110111100101000000001100000110011111001001000012212211222112212211122211111112211121121222122111212212221122222111122111111111111111111111", "positions_angstrom": [[1.686, 2.548, 9.521], [1.829, 8.175, 9.433], [0.545, 3.571, 8.908], [10.369, 2.968, 12.488], [10.422, 4.469, 10.092], [7.755, 2.647, 11.988], [4.268, 4.847, 11.558], [4.433, 6.752, 5.321], [5.133, 9.379, 5.817], [8.319, 9.747, 10.462], [4.8, 5.412, 9.653], [9.638, 5.617, 10.902], [8.988, 0.554, 12.685], [8.955, 9.348, 6.958], [5.518, 10.176, 12.487], [5.259, 4.156, 5.377], [0.287, 8.058, 11.835], [8.366, 9.715, 12.077], [1.552, 8.917, 12.432], [4.368, 1.906, 9.575], [8.385, 5.219, 11.889], [8.358, 6.497, 8.211], [2.78, 9.754, 11.652], [5.764, 4.476, 12.072], [3.373, 3.531, 11.288], [4.256, 7.725, 7.758], [8.917, 6.526, 9.734], [0.189, 6.422, 11.889], [6.817, 6.023, 8.135], [5.404, 0.608, 13.78], [9.358, 8.476, 12.515], [6.902, 9.248, 12.66], [5.678, 0.91, 9.446], [9.848, 2.943, 7.934], [9.446, 10.3, 8.172], [4.113, 9.338, 12.466], [4.066, 5.213, 5.755], [2.987, 2.172, 10.44], [5.896, 3.523, 7.787], [5.955, 1.586, 5.862], [10.474, 4.151, 5.644], [6.244, 3.152, 6.241], [1.408, 8.662, 7.995], [2.59, 8.597, 5.754], [10.284, 9.016, 6.032], [8.441, 7.936, 7.531], [7.254, 4.087, 11.558], [9.592, 1.527, 10.348], [6.064, 0.06, 6.475], [7.864, 3.404, 6.055], [1.165, 8.214, 6.461], [2.559, 4.74, 5.307], [1.379, 4.453, 7.81], [7.264, 1.287, 9.204], [2.662, 0.875, 11.403], [1.242, 4.994, 6.259], [0.971, 6.608, 6.29], [2.512, 6.677, 9.347], [9.3, 1.998, 11.943], [8.688, 0.504, 9.472], [5.652, 0.228, 10.94], [7.104, 4.121, 9.938], [9.262, 3.897, 6.719], [3.867, 6.323, 8.548], [2.892, 9.146, 10.146], [5.434, 0.229, 7.975], [4.122, 8.143, 6.16], [0.436, 8.292, 10.243], [6.134, 4.733, 8.849], [9.126, 5.378, 7.361], [7.634, 10.082, 6.318], [3.843, 5.244, 7.354], [2.044, 6.001, 19.01], [5.625, 7.73, 21.876], [5.624, 10.453, 21.682], [10.164, 3.942, 17.369], [9.124, 7.73, 21.874], [7.376, 5.244, 23.637], [9.075, 7.538, 19.294], [7.42, 6.441, 20.086], [9.127, 10.453, 21.683], [0.374, 2.803, 23.687], [9.124, 3.951, 23.264], [8.486, 3.927, 19.98], [5.604, 2.149, 18.976], [3.873, 5.244, 23.637], [9.122, 2.479, 21.874], [5.453, 0.551, 15.799], [3.874, 8.052, 23.689], [7.374, 2.802, 23.693], [9.16, 0.369, 19.487], [1.39, 4.032, 18.901], [8.834, 5.11, 16.187], [9.126, 9.2, 23.266], [0.375, 8.052, 23.689], [0.375, 10.494, 23.64], [7.794, 9.162, 19.679], [1.898, 9.605, 19.747], [2.133, 7.534, 15.601], [2.1, 8.058, 18.315], [5.498, 0.233, 18.186], [7.407, 1.467, 20.08], [6.601, 5.696, 17.276], [0.373, 5.244, 23.637], [2.125, 3.95, 23.264], [2.683, 9.194, 16.711], [3.831, 6.114, 19.924], [7.514, 0.595, 15.407], [7.374, 10.493, 23.64], [3.782, 9.107, 20.157], [2.412, 0.197, 18.188], [9.126, 5.204, 21.68], [3.274, 5.904, 17.158], [2.125, 10.453, 21.683], [5.625, 5.204, 21.681], [5.625, 2.479, 21.877], [9.121, 2.501, 16.19], [5.625, 3.95, 23.264], [7.374, 6.615, 22.164], [1.519, 2.402, 16.824], [6.596, 3.935, 19.391], [0.404, 6.71, 20.039], [2.125, 2.478, 21.875], [9.444, 2.66, 18.838], [3.874, 2.803, 23.69], [3.874, 1.364, 22.165], [5.705, 5.866, 19.137], [7.375, 8.052, 23.691], [2.124, 5.204, 21.681], [2.125, 9.2, 23.265], [5.585, 7.755, 18.506], [10.331, 9.172, 19.319], [0.374, 6.614, 22.163], [5.625, 9.2, 23.266], [0.373, 1.364, 22.164], [2.124, 7.73, 21.873], [3.874, 10.494, 23.641], [3.911, 1.538, 20.078], [9.29, 5.175, 18.744], [2.431, 2.294, 18.786], [1.978, 2.253, 14.313], [7.374, 1.364, 22.166], [3.874, 6.615, 22.163], [5.65, 9.371, 19.62], [2.736, 6.632, 13.613], [7.833, 7.394, 13.627], [2.217, 5.206, 14.835], [8.08, 1.454, 16.547], [8.665, 0.455, 17.56], [7.847, 6.235, 16.502], [2.159, 6.03, 16.09], [3.733, 1.556, 15.999], [5.632, 7.615, 16.563], [2.207, 1.619, 15.617], [1.747, 0.119, 15.632], [6.722, 2.11, 17.064], [4.566, 9.272, 16.068], [0.899, 5.716, 16.98], [0.604, 1.045, 20.034], [1.19, 3.64, 13.513], [7.285, 6.946, 15.279], [3.6, 6.103, 12.125], [4.096, 3.207, 18.245], [8.546, 7.333, 17.387]]}, "structure_after_r2SCAN": {"cell_angstrom": [10.5, 10.5, 29.0], "elements": "O Si Si O O O Si O O O O Si O Si Si O Si Si O O O Si Si O O O O O O O O O Si O O O Si Si O O O Si O O O O Si O Si O Si O O O O Si O O Si Si O O Si Si O O Si O Si O O O Hf O O Hf O O Hf O O O Hf Hf Hf O O Hf O O Hf O O Hf O O O Hf O O O O O O Hf Hf O O O O O O O O O O O Hf Hf O O O O O O Hf Hf O O Hf O O Hf Hf Hf O O O O Hf O Hf Hf Hf Li Li O P O P P O Li P O O O O O Li O O O O", "tags": "11011110011110101111101110110111100101000000001100000110011111001001000012212211222112212211122211111112211121121222122111212212221122222111122111111111111111111111", "positions_angstrom": [[1.707, 2.568, 9.513], [1.85, 8.176, 9.426], [0.545, 3.571, 8.908], [10.438, 2.98, 12.443], [10.41, 4.474, 10.074], [7.809, 2.666, 11.973], [4.297, 4.854, 11.53], [4.433, 6.752, 5.321], [5.133, 9.379, 5.817], [8.348, 9.77, 10.439], [4.801, 5.401, 9.634], [9.652, 5.628, 10.892], [9.057, 0.557, 12.63], [8.955, 9.348, 6.958], [5.574, 10.156, 12.404], [5.259, 4.156, 5.377], [0.319, 8.062, 11.812], [8.408, 9.721, 12.054], [1.594, 8.904, 12.403], [4.407, 1.944, 9.586], [8.389, 5.255, 11.878], [8.358, 6.497, 8.211], [2.819, 9.757, 11.634], [5.779, 4.466, 12.066], [3.38, 3.549, 11.286], [4.256, 7.725, 7.758], [8.927, 6.542, 9.729], [0.224, 6.426, 11.858], [6.817, 6.023, 8.135], [5.565, 0.678, 13.608], [9.392, 8.474, 12.472], [6.941, 9.204, 12.58], [5.694, 0.925, 9.423], [9.848, 2.943, 7.934], [9.446, 10.3, 8.172], [4.149, 9.353, 12.454], [4.066, 5.213, 5.755], [3.006, 2.19, 10.434], [5.896, 3.523, 7.787], [5.955, 1.586, 5.862], [10.474, 4.151, 5.644], [6.244, 3.152, 6.241], [1.408, 8.662, 7.995], [2.59, 8.597, 5.754], [10.284, 9.016, 6.032], [8.441, 7.936, 7.531], [7.276, 4.096, 11.557], [9.613, 1.559, 10.311], [6.064, 0.06, 6.475], [7.864, 3.404, 6.055], [1.165, 8.214, 6.461], [2.559, 4.74, 5.307], [1.379, 4.453, 7.81], [7.279, 1.308, 9.176], [2.682, 0.867, 11.351], [1.242, 4.994, 6.259], [0.971, 6.608, 6.29], [2.504, 6.669, 9.326], [9.354, 2.016, 11.918], [8.702, 0.528, 9.459], [5.668, 0.148, 10.843], [7.112, 4.132, 9.936], [9.262, 3.897, 6.719], [3.867, 6.323, 8.548], [2.929, 9.13, 10.132], [5.434, 0.229, 7.975], [4.122, 8.143, 6.16], [0.456, 8.307, 10.226], [6.134, 4.733, 8.849], [9.126, 5.378, 7.361], [7.634, 10.082, 6.318], [3.843, 5.244, 7.354], [2.428, 5.823, 18.679], [6.026, 7.589, 21.513], [6.025, 10.312, 21.319], [10.501, 3.772, 17.002], [9.526, 7.589, 21.511], [7.778, 5.103, 23.274], [9.472, 7.401, 18.945], [7.822, 6.306, 19.733], [9.528, 10.312, 21.32], [0.775, 2.662, 23.324], [9.526, 3.81, 22.901], [8.887, 3.772, 19.64], [5.977, 2.038, 18.708], [4.275, 5.103, 23.274], [9.524, 2.338, 21.511], [5.724, 0.476, 15.628], [4.275, 7.911, 23.326], [7.775, 2.661, 23.329], [9.557, 0.224, 19.121], [1.777, 3.863, 18.557], [9.206, 4.98, 15.798], [9.527, 9.059, 22.903], [0.776, 7.911, 23.326], [0.777, 10.354, 23.276], [8.192, 9.019, 19.321], [2.298, 9.434, 19.405], [2.434, 7.359, 15.269], [2.501, 7.895, 17.97], [5.852, 0.112, 17.86], [7.808, 1.323, 19.726], [7.017, 5.494, 16.971], [0.775, 5.104, 23.274], [2.526, 3.809, 22.9], [2.99, 9.044, 16.362], [4.231, 5.962, 19.561], [7.757, 0.439, 15.122], [7.776, 10.352, 23.276], [4.185, 8.938, 19.818], [2.79, 0.021, 17.842], [9.528, 5.063, 21.316], [3.582, 5.682, 16.772], [2.527, 10.312, 21.319], [6.026, 5.063, 21.318], [6.026, 2.338, 21.514], [9.413, 2.351, 15.815], [6.026, 3.81, 22.901], [7.775, 6.474, 21.8], [1.742, 2.241, 16.51], [6.989, 3.796, 19.09], [0.8, 6.561, 19.684], [2.526, 2.337, 21.511], [9.814, 2.503, 18.475], [4.276, 2.662, 23.327], [4.276, 1.223, 21.802], [6.113, 5.719, 18.804], [7.776, 7.911, 23.328], [2.525, 5.063, 21.318], [2.526, 9.059, 22.902], [5.995, 7.608, 18.152], [10.728, 9.03, 18.948], [0.775, 6.473, 21.8], [6.027, 9.059, 22.903], [0.774, 1.223, 21.801], [2.526, 7.589, 21.51], [4.276, 10.353, 23.277], [4.278, 1.384, 19.73], [9.663, 5.005, 18.393], [2.805, 2.136, 18.422], [2.242, 2.104, 14.01], [7.775, 1.223, 21.802], [4.275, 6.474, 21.8], [6.041, 9.217, 19.268], [2.713, 6.636, 13.415], [7.888, 7.263, 13.304], [2.343, 5.037, 14.521], [8.389, 1.308, 16.22], [9.014, 0.311, 17.205], [8.215, 6.082, 16.17], [2.421, 5.858, 15.778], [3.944, 1.404, 15.764], [6.028, 7.549, 16.204], [2.442, 1.452, 15.311], [1.981, -0.042, 15.308], [7.068, 2.0, 16.782], [4.879, 9.159, 15.762], [1.194, 5.607, 16.714], [1.009, 0.915, 19.667], [1.372, 3.571, 13.399], [7.588, 6.819, 14.995], [3.677, 6.176, 11.988], [4.484, 3.055, 17.902], [8.931, 7.173, 17.044]]}, "run_times": ["melt and quench of 2 cells with the learned potential PET-MAD, 64 runs (164 atoms): 2,331 to 5,961 s each on 4 vCPUs (AMD EPYC, Intel Xeon).", "r²SCAN relaxation, 128 runs (164 atoms): 110 to 1,378 s each on 16 vCPUs (AMD EPYC, Intel Xeon).", "HSE06 single point, 4 runs (164 atoms): 411 to 694 s each on 16 vCPUs (AMD EPYC, Intel Xeon)."]}